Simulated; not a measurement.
{"formula": "BaRuTaO6", "space_group": "P312", "property": "refractive index and optical absorption", "method": {"name": "r²SCAN by independent particles, moved to HSE06's gap, without excitons, local fields, phonons or spin–orbit coupling", "program": "dft", "known_error": "We have no test on magnets, and in our tests on 54 other crystals with direct gaps over 1.2 eV, it missed the refractive index measured below the gap by 3% on average."}, "notes": ["In a magnet one shift for all transitions is crude, and those within an ion's own shell, which colour many such crystals, are missing.", "Spin–orbit coupling, which is left out, may change the gap and this spectrum.", "The onsets share the error of HSE06's gap. In our one test on a magnet of a 4d or 5d metal HSE06's gap was about 2 eV wider than the measured one, and in 44 magnetic insulators of 3d metals it missed by 0.7 eV on average.", "The remaining notes are on the crystal's structure and ground state.", "The magnetic orders were compared without spin–orbit coupling, which is strong on Ru, and can change which is lowest.", "r²SCAN can choose the wrong magnetic order, or give one to a crystal that really has none."], "caution": "Some of these results are doubtful; see the notes after them.", "structure": {"cell": {"a": 5.272, "c": 5.744}, "sites": [["Ba", "1a", 0, 0, 0], ["Ru", "1d", "1/3", "2/3", 0.5], ["Ta", "1f", "2/3", "1/3", 0.5], ["O", "6l", 0.0045, 0.3883, 0.3082]], "relaxed_in": "r²SCAN", "starting_structure": "a calculated one from the Alexandria database"}, "values": {"refractive_index_at_long_wavelengths": 2.12, "electronic_permittivity": 4.49, "refractive_index_at_589_nm": 2.22, "refractive_index_at_589_nm_by_polarisation": {"across c": 2.29, "along c": 2.08}, "birefringence_at_long_wavelengths": 0.172, "birefringence_at_589_nm": 0.231, "abbe_number": 12, "onset_of_direct_absorption_at_1_per_μm_eV": 2.93, "onset_above_band_gap_eV": 0.12, "onset_of_direct_absorption_at_10_per_μm_eV": 3.21, "direct_absorption_at_589_nm_per_μm": 0, "efficiency_of_an_ideal_solar_cell_0.5_μm_thick_by_direct_absorption_percent": 5.1}, "ground_state": {"method": "r²SCAN", "program": "dft", "energy_above_hull_meV_per_atom": 47, "magnetic_order": "antiferromagnetic"}, "notes_on_the_results": {"notes": ["Every transition is moved up by 1.33 eV, which makes the least direct gap 2.87 eV, as in HSE06. The band gap in HSE06 is 2.81 eV, and without phonons nothing is absorbed between the two.", "The transition across r²SCAN's least direct gap is forbidden or nearly so: its Kane energy 2|p|²/m is under 0.01 eV. No transition at that point up to 3.0 eV higher has a mean Kane energy of 1 eV.", "Some polarisation reaches 1 per μm at 2.90 eV, and at 3.01 eV all of them do, a spread of 0.11 eV. By axis, it is first reached at 2.92 eV across c and 2.97 eV along c.", "Up to 10 eV, the mean ε₂, smoothed by 0.1 eV, has peaks of 2.1 at 3.3 eV, 5.0 at 4.5 eV, 4.8 at 7.2 eV and 5.1 at 7.7 eV.", "Sunlight (AM1.5G) offers 3.1 mA/cm² above the band gap of 2.81 eV, of which a film 500 nm thick on a mirror, with no reflection at its front, absorbs 2.2 by direct transitions. With only the radiative loss of a perfect absorber with that gap, a film's efficiency would be 5.1%.", "The order of its spins splits polarisations that the given structure makes alike, so the spread of the onsets is unsure, and the birefringence may owe something to that order.", "The remaining notes are on the crystal's structure and ground state.", "A non-collinear magnetic order, of which none was calculated, is likely to be lower.", "Without a U, the gap in r²SCAN of a compound with moments on an open d shell can be several times too narrow."]}, "run_times": {"this_property": ["HSE06 single point with band energies (18 atoms, 24 k-points, bands at 6 k-points, spin-polarised): 65 s on 16 vCPUs (AMD EPYC).", "r²SCAN single point with independent-particle optics (18 atoms, 162 k-points, 163 bands, k·p interpolation between the k-points, spin-polarised): 2.1 min on 16 vCPUs (AMD EPYC).", "r²SCAN single point with independent-particle optics (18 atoms, 162 k-points, 1 k-point for the optics, 57 empty bands, spin-polarised): 49 s on 16 vCPUs (AMD EPYC).", "Together these used 63 vCPU-minutes."]}}